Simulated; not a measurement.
{"material": "amorphous Ge₃₇Se₆₃", "family": "infrared chalcogenide glasses", "design": {"base": "Ge", "second": "Se", "second_percent": 63, "third": null, "third_percent": 0, "fourth": null, "fourth_percent": 0}, "nominal_atomic_percent": {"Ge": 37.0, "Se": 63.0}, "method": "A learned potential (a NEP) cooled 6 melts of about 100 atoms (starting temperature 1200 K) at 0.7 K/ps, under 0.3 GPa, and another, PET-MAD, annealed them. r²SCAN+rVV10 then relaxed each glass's atoms and volume at 0 K. The melts were cooled under a load, which was chosen to bring six trial glasses near their measured densities. So fast a quench leaves more disorder than a real glass has, and the composition may really crystallise or unmix. VASP then calculated the cells in r²SCAN+rVV10 at one k-point, without spin. A cell counts as relaxed if no force is over 0.15 eV/Å. A learned potential proposes how the ions follow a strain or a field, and directions in which it slides are pinned. That can leave one cell's modulus a fifth too high. The moduli are Voigt's averages, an upper bound. Neighbours are counted within 0.4 Å of the sum of their covalent radii but not across four-membered rings, and their means are over the atoms. The mean bond length averages each kind of bond's median. The formation energy is from the elements' crystals and molecules, whose runs had their own cutoff and k-meshes, with no correction. The electrons' responses are plain r²SCAN's. The spectrum is of independent electrons on a finer mesh, with the empty bands raised by HSE06's shift. Tauc's line is fitted where α is 100,000 to 400,000 per cm. The index is at 1550 nm, from that spectrum alone. The index leaves out the defects' absorption, below the Tauc gap or under 0.25 eV in r²SCAN. A nearly gapless cell's index can be a fifth from the others'.", "check_against_measurements": {"summary": "Against measurements on chalcogenide films and glasses, this method's mean error, and its root-mean-square error in a change, were: density 3% low and 4% (32 cases, and 1 with no value); Young's modulus 14% low and 20% (32 cases); index 7% high and 11% (18 cases); dielectric constant κ 4% high and 24% (8 cases, and 2 with no value); Tauc gap 22% low and 29% (27 cases). Over amorphous materials of all sorts, they were 1% high and 2% for 50 bond lengths, and 1% high and 13% for 53 coordination numbers. Between like materials the Tauc gap did no better than predicting no change. There were too few cases to judge dielectric constant κ. No formation energy or thermal conductivity was compared.", "properties": {"density": {"bar": "met", "least_change_taken_as_resolved": "10%"}, "Young's modulus": {"bar": "missed, with an error in a change of 20%, against a bar of 13% and 44% for predicting no change", "least_change_taken_as_resolved": "22%"}, "refractive index": {"bar": "missed, with an error in a change of 11%, against a bar of 3.5% and 22% for predicting no change", "least_change_taken_as_resolved": "13%"}, "mean bond length": {"bar": "missed, with an error in a change of 2.7% among films, against a bar of 2% and 22% for predicting no change", "least_change_taken_as_resolved": "4%"}, "mean coordination number": {"bar": "missed, with an error in a change of 13% (15% among films), against a bar of 10% and 69% for predicting no change", "least_change_taken_as_resolved": "17%"}}, "failed": {"Tauc gap, between like materials": "an error in a change of 29%, against a bar of 9% and 24% for predicting no change"}}, "remarks": ["Tauc's line is fitted to the cells' mean r²SCAN spectrum of independent electrons, raised by that much, where α is 100,000 to 400,000 cm⁻¹."], "density_g_per_cm3": {"mean": 4.328, "standard_error": 0.035, "cells": 6}, "youngs_modulus_gpa": {"mean": 19.196, "standard_error": 0.637, "cells": 6}, "refractive_index": {"mean": 2.661, "standard_error": 0.036, "cells": 4}, "static_dielectric_constant": {"mean": 10.95, "standard_error": 0.314, "cells": 4}, "tauc_gap_ev": {"mean": 1.338, "standard_error": 0.064, "cells": 4}, "mean_coordination": {"mean": 2.71, "standard_error": 0.004, "cells": 6}, "mean_bond_length_angstrom": {"mean": 2.393, "standard_error": 0.001, "cells": 6}, "formation_energy_ev_per_atom": {"mean": -0.192, "standard_error": 0.002, "cells": 6}, "reuss_lower_bound_on_youngs_modulus_gpa": 16.296, "neighbours": {"Ge": {"Ge": {"number": 0.072, "median_distance_angstrom": 2.534}, "Se": {"number": 3.617, "median_distance_angstrom": 2.392}}, "Se": {"Ge": {"number": 2.124, "median_distance_angstrom": 2.392}}}, "spectrum": {"note": "Near and below the gap it includes the defect states that so fast a quench leaves.", "photon_energy_ev": [0.3, 0.8, 1.3, 1.8, 2.3, 2.8, 3.3, 3.8, 4.3], "epsilon_2": [0.0, 0.0, 0.062, 1.028, 2.626, 4.106, 5.152, 5.932, 6.988]}, "notes_on_the_results": {"remarks": ["HSE06's highest filled and lowest empty levels at Γ, which may be a defect's, lie 1.42, 1.37, 1.70, 1.24 eV apart in the cells. It puts the six levels on each side of the gap 0.50 eV further apart, on average, than r²SCAN does.", "The cells' own indices are 2.682, 2.697, 2.552, 2.712, and those cells' mean density is 4.329 g/cm³."]}, "run_times": ["melt and quench on a learned NEP in LAMMPS, and an anneal on PET-MAD-S 1.6, 6 runs (100 atoms): 695 to 2,226 s each on 4 vCPUs (AMD EPYC, Intel Xeon).", "r²SCAN+rVV10 relaxation in VASP, 6 runs (100 atoms): 314 to 1,450 s each on 16 vCPUs (AMD EPYC, Intel Xeon).", "r²SCAN response to a field in VASP, 4 runs (100 atoms): 1,008 to 1,135 s each on 16 vCPUs (Intel Xeon).", "r²SCAN+rVV10 force constants in VASP, 4 runs (100 atoms): 441 to 494 s each on 16 vCPUs (AMD EPYC, Intel Xeon).", "r²SCAN+rVV10 elastic constants in VASP, 6 runs (100 atoms): 695 to 1,020 s each on 16 vCPUs (AMD EPYC, Intel Xeon).", "HSE06 levels in VASP, 4 runs (100 atoms): 159 to 249 s each on 16 vCPUs (AMD EPYC, Intel Xeon).", "r²SCAN optical spectrum in VASP, 4 runs (100 atoms): 367 to 663 s each on 16 vCPUs (AMD EPYC, Intel Xeon)."]}